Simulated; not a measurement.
{"material": "amorphous La₀.₈Ta₀.₂O₁.₇ on 4H-SiC", "family": "amorphous insulators on GaN and silicon carbide", "design": {"channel": "4H-SiC", "host": "La", "guest": "Ta", "share": 0.2, "nitrogen": 0}, "what": "one cell of amorphous La₀.₈Ta₀.₂O₁.₇", "formula": "La27Ta7O58", "method": "Quenched from the melt with the learned potential PET-MAD, which also gave the vibrations, and relaxed with its cell in r²SCAN (our DFT code). The gap with vibrations is from one snapshot, so its difference from the gap at rest is noisy. A gap is at Γ. It passes over one filled level for every 20 anions, and up to as many empty ones that are spread over fewer than ten atoms. The optical permittivity is from r²SCAN in VASP.", "check_against_measurements": {"summary": "Barriers for holes were compared with 18 photoemission values from three groups, mostly of simple oxides on GaN. A change of insulator within one group's values was 0.63 eV off, against 1.03 eV for predicting no change, but among the metal oxides alone it was hardly better than predicting no change. Barriers for electrons failed the same check (1.6 eV off, no better than no change), and oxynitrides, the interface's own dipole and the other properties are unchecked.", "properties": {"barrier for holes": {"bar": "missed, with an error in a change of 0.63 eV, where 0.5 was allowed and predicting no change gives 1.03", "least_change_taken_as_resolved": "0.65 eV"}}, "failed": {"barrier for electrons": "an error in a change of 1.63 eV, against a bar of 0.50 and 1.60 for predicting no change"}}, "known_limit": "Against 12 measured cases on GaN and SiC, ten of this method's conduction edges were within about 0.8 eV, as often high as low. MgO's was about 3 eV too low, and that of an oxide of Al and Ti 1.5 eV too high. So a change in the barrier for electrons between insulators was no better than predicting none.", "caveats": ["By our own rule, a cell is partly crystallised if its cations' strongest Bragg peak is over half a perfect crystal's. Glassy ones have 0.15 to 0.4 of it, and some lie between.", "The hybrid's gaps of these glasses can miss those of real films by about 2 eV either way. Silica's is 9.9 eV against a measured 8.9 (Afanas'ev and Stesmans, 2000), and MgO's barriers on GaN are 2.3 eV for holes and 0.1 for electrons, against a measured 1.2 and 2.8 (Supardan and colleagues, 2019)."], "quench_ps": 14.1, "partly_crystallised": false, "density_g_cm3": 6.768, "optical_permittivity_zz": 4.297, "gap_ev": {"r2scan": 4.25, "hse06": 5.333, "dielectric_dependent_pbe0": 5.93, "dielectric_dependent_pbe0_with_vibrations": 5.563}, "cations": {"La": {"anions_around": 6.815, "median_bond_angstrom": 2.474}, "Ta": {"anions_around": 5.857, "median_bond_angstrom": 1.985}}, "largest_force_left_ev_angstrom": 0.019, "structure_from_learned_potential": {"lattice_angstrom": [[11.306, 0.0, 0.0], [0.0, 11.306, 0.0], [0.0, 0.0, 11.306]], "sites_fractional": [["O", 0.2066, 0.6339, 0.6046], ["La", 0.41, 0.2811, 0.6606], ["O", 0.141, 0.1651, 0.8004], ["O", 0.6447, 0.8738, 0.8465], ["La", 0.6334, 0.142, 0.4008], ["O", 0.889, 0.7989, 0.0843], ["O", 0.3819, 0.6034, 0.9357], ["O", 0.3894, 0.8383, 0.7601], ["La", 0.5254, 0.4842, 0.3435], ["O", 0.3571, 0.075, 0.6687], ["La", 0.8893, 0.356, 0.4858], ["La", 0.2163, 0.2858, 0.9908], ["O", 0.582, 0.3676, 0.7651], ["O", 0.0038, 0.6082, 0.9561], ["Ta", 0.7283, 0.7383, 0.774], ["La", 0.5349, 0.9665, 0.678], ["O", 0.694, 0.6313, 0.9143], ["La", 0.2645, 0.0227, 0.4777], ["O", 0.8194, 0.2134, 0.3403], ["O", 0.6399, 0.1646, 0.6102], ["O", 0.556, 0.2784, 0.2556], ["O", 0.7994, 0.3496, 0.6885], ["La", 0.2009, 0.4743, 0.453], ["O", 0.0469, 0.4486, 0.6148], ["O", 0.6163, 0.1141, 0.0723], ["La", 0.7598, 0.9534, 0.0115], ["La", 0.0265, 0.707, 0.6559], ["O", 0.7592, 0.2863, 0.9208], ["O", 0.1153, 0.9258, 0.624], ["Ta", 0.4846, 0.1391, 0.9803], ["O", 0.6965, 0.4147, 0.4399], ["La", 0.8623, 0.4737, 0.8746], ["La", 0.7302, 0.6598, 0.1384], ["O", 0.1332, 0.7607, 0.8335], ["La", 0.6463, 0.4984, 0.619], ["O", 0.9967, 0.2082, 0.6016], ["O", 0.1323, 0.1142, 0.0702], ["La", 0.1967, 0.559, 0.8599], ["O", 0.4497, 0.0462, 0.2929], ["O", 0.3354, 0.3878, 0.292], ["O", 0.1319, 0.7902, 0.094], ["O", 0.5408, 0.5563, 0.1415], ["Ta", 0.1098, 0.3035, 0.692], ["La", 0.4769, 0.7901, 0.9464], ["O", 0.2227, 0.289, 0.5653], ["O", 0.8193, 0.6093, 0.6923], ["O", 0.8082, 0.4735, 0.0932], ["O", 0.1977, 0.4794, 0.0568], ["O", 0.3954, 0.6543, 0.3576], ["La", 0.939, 0.0114, 0.581], ["O", 0.8297, 0.7086, 0.3196], ["La", 0.4006, 0.6963, 0.5825], ["La", 0.2678, 0.9829, 0.1485], ["O", 0.3908, 0.0034, 0.956], ["O", 0.8631, 0.1024, 0.1073], ["O", 0.6283, 0.6781, 0.456], ["O", 0.5702, 0.1296, 0.8324], ["O", 0.2307, 0.8832, 0.3268], ["O", 0.4385, 0.8898, 0.5061], ["La", 0.0209, 0.1702, 0.2562], ["La", 0.7517, 0.2749, 0.1405], ["O", 0.881, 0.7866, 0.834], ["O", 0.9973, 0.3085, 0.0903], ["Ta", 0.7093, 0.2266, 0.7606], ["La", 0.2215, 0.9629, 0.7966], ["La", 0.0146, 0.4925, 0.163], ["La", 0.0374, 0.8111, 0.3052], ["O", 0.4425, 0.4797, 0.5498], ["La", 0.9674, 0.1581, 0.9313], ["O", 0.1272, 0.6161, 0.3006], ["O", 0.0164, 0.0094, 0.3924], ["O", 0.2322, 0.1518, 0.3089], ["La", 0.2998, 0.6304, 0.1747], ["O", 0.9278, 0.8005, 0.5024], ["O", 0.4336, 0.2127, 0.4509], ["Ta", 0.3863, 0.2248, 0.2875], ["O", 0.6966, 0.9217, 0.3924], ["O", 0.0196, 0.9503, 0.9227], ["O", 0.3706, 0.1809, 0.115], ["O", 0.3841, 0.8087, 0.1285], ["O", 0.4288, 0.2921, 0.9345], ["La", 0.4928, 0.8448, 0.3066], ["O", 0.2552, 0.3783, 0.7775], ["O", 0.8205, 0.1015, 0.7754], ["La", 0.5322, 0.4744, 0.947], ["O", 0.0329, 0.3649, 0.8439], ["O", 0.7344, 0.8383, 0.6242], ["Ta", 0.0177, 0.7885, 0.969], ["O", 0.036, 0.377, 0.3426], ["O", 0.5761, 0.6723, 0.7154], ["Ta", 0.757, 0.7827, 0.455], ["O", 0.6288, 0.8355, 0.1074]]}, "structure_after_r2scan": {"lattice_angstrom": [[11.782, 0.075, -0.108], [0.075, 11.217, -0.411], [-0.108, -0.411, 11.054]], "sites_fractional": [["O", 0.2062, 0.6185, 0.62], ["La", 0.3826, 0.2772, 0.6775], ["O", 0.0877, 0.135, 0.7355], ["O", 0.6699, 0.8655, 0.8622], ["La", 0.6465, 0.1729, 0.4146], ["O", 0.8919, 0.7831, 0.1045], ["O", 0.4003, 0.5939, 0.9087], ["O", 0.3841, 0.8327, 0.7596], ["La", 0.5165, 0.4835, 0.338], ["O", 0.3547, 0.0766, 0.6797], ["La", 0.8699, 0.4113, 0.498], ["La", 0.237, 0.2936, 0.0166], ["O", 0.5603, 0.3529, 0.7488], ["O", 0.0212, 0.6051, 0.9658], ["Ta", 0.7302, 0.7432, 0.7521], ["La", 0.5391, 0.9635, 0.6797], ["O", 0.6849, 0.5989, 0.8469], ["La", 0.268, 0.0143, 0.4698], ["O", 0.817, 0.247, 0.3435], ["O", 0.6445, 0.1439, 0.6144], ["O", 0.5434, 0.27, 0.27], ["O", 0.7786, 0.3638, 0.692], ["La", 0.2032, 0.4656, 0.4554], ["O", 0.019, 0.4696, 0.6651], ["O", 0.6224, 0.1157, 0.0832], ["La", 0.7658, 0.95, 0.0465], ["La", 0.0338, 0.7151, 0.6468], ["O", 0.7209, 0.317, 0.9262], ["O", 0.1354, 0.904, 0.6114], ["Ta", 0.4948, 0.1336, 0.9836], ["O", 0.6652, 0.3986, 0.4563], ["La", 0.8705, 0.4864, 0.8669], ["La", 0.7441, 0.6474, 0.1723], ["O", 0.1207, 0.7736, 0.8403], ["La", 0.6131, 0.5028, 0.6328], ["O", 0.9709, 0.2429, 0.5677], ["O", 0.174, 0.0849, 0.9795], ["La", 0.2088, 0.5675, 0.8572], ["O", 0.4353, 0.0369, 0.2931], ["O", 0.3302, 0.3791, 0.2959], ["O", 0.1214, 0.8162, 0.0934], ["O", 0.6067, 0.4866, 0.1448], ["Ta", 0.0788, 0.304, 0.6939], ["La", 0.4895, 0.781, 0.9362], ["O", 0.1991, 0.3004, 0.5726], ["O", 0.7901, 0.6361, 0.5956], ["O", 0.846, 0.4729, 0.0919], ["O", 0.2122, 0.4989, 0.0618], ["O", 0.4054, 0.6634, 0.3481], ["La", 0.9566, 0.0314, 0.5954], ["O", 0.8648, 0.6782, 0.34], ["La", 0.3807, 0.7074, 0.5775], ["La", 0.2734, 0.9826, 0.1377], ["O", 0.4177, 0.9916, 0.9504], ["O", 0.8677, 0.1267, 0.1141], ["O", 0.6458, 0.675, 0.3838], ["O", 0.5841, 0.1243, 0.8375], ["O", 0.2275, 0.8713, 0.3146], ["O", 0.4414, 0.8936, 0.5046], ["La", 0.0105, 0.1925, 0.2937], ["La", 0.7392, 0.2962, 0.1439], ["O", 0.8844, 0.7199, 0.8155], ["O", 0.0614, 0.29, 0.1155], ["Ta", 0.7054, 0.2321, 0.7629], ["La", 0.2295, 0.9669, 0.7946], ["La", 0.0311, 0.4915, 0.1668], ["La", 0.0273, 0.8214, 0.3124], ["O", 0.4278, 0.4962, 0.5471], ["La", 0.9818, 0.1474, 0.942], ["O", 0.1256, 0.6281, 0.3191], ["O", 0.0283, 0.021, 0.3989], ["O", 0.2307, 0.1481, 0.2999], ["La", 0.2758, 0.6713, 0.1947], ["O", 0.9298, 0.825, 0.5081], ["O", 0.4233, 0.2101, 0.4674], ["Ta", 0.3867, 0.2144, 0.2992], ["O", 0.7151, 0.9048, 0.3922], ["O", 0.944, 0.9327, 0.9328], ["O", 0.3793, 0.1739, 0.1158], ["O", 0.3916, 0.8108, 0.1183], ["O", 0.4314, 0.2825, 0.932], ["La", 0.5173, 0.8448, 0.305], ["O", 0.2235, 0.3605, 0.8026], ["O", 0.8308, 0.1298, 0.7768], ["La", 0.5444, 0.4572, 0.943], ["O", 0.0056, 0.3337, 0.8547], ["O", 0.7395, 0.8609, 0.63], ["Ta", 0.007, 0.7815, 0.9734], ["O", 0.0267, 0.3992, 0.3633], ["O", 0.5742, 0.7131, 0.6806], ["Ta", 0.7705, 0.7656, 0.4649], ["O", 0.6357, 0.808, 0.1142]]}, "run_times": ["r²SCAN and HSE06 on the channel's crystal in our DFT code (8 atoms): 8 s on 16 vCPUs (Intel Xeon).", "melt, quench and vibrations of the glass with PET-MAD, 6 runs (92 atoms): 777 to 932 s each on 4 vCPUs (Intel Xeon).", "r²SCAN relaxation of the glass in our DFT code, 6 runs (92 atoms): 192 to 1,017 s each on 16 vCPUs (AMD EPYC, Intel Xeon).", "levels of the glass in our DFT code, once with HSE06 and twice with dielectric-dependent PBE0, 6 runs (92 atoms): 218 to 322 s each on 16 vCPUs (AMD EPYC).", "melt and quench of the insulator on the channel with PET-MAD, 10 runs (261 atoms): 638 to 2,493 s each on 16 vCPUs (AMD EPYC, Intel Xeon).", "r²SCAN relaxation of the stack in our DFT code, 10 runs (357 atoms): 313 to 777 s each on 16 vCPUs (AMD EPYC, Intel Xeon)."]}